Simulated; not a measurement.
{"formula": "AgRhF5", "space_group": "C2/c", "property": "electronic permittivity and Born charges", "method": {"name": "HSE06 perturbation theory, with the ions held, on the structure from r²SCAN, in its magnetic order", "program": "dft", "known_error": "In our tests of HSE06 on 15 magnetic insulators, beside four in which it gave no value or didn't finish, the electronic permittivity was typically 6% from the measured one, and no crystal's mean error was much over 10%, except in two compounds of Eu, whose values were 20 and 51% too high, but no tested crystal had a moment on a 4d or 5d metal."}, "notes": ["HSE06, or a U, can also open a gap in a crystal that is really a metal, and an insulator's response then doesn't apply to it.", "The indices and the reflectance, at normal incidence, hold well below the gap and above the vibrations, and the polarisability is by Clausius and Mossotti's relation. A single permittivity is a mean over directions, and the single index and the reflectance follow from the mean electronic permittivity. The principal indices are listed lowest first, and the birefringence is their spread.", "Tensors have x along a and y in the plane of a and b, and a Born tensor is that of the atom at its site's listed position, with a row for each direction of the field. An element's sites are numbered in the structure's order.", "The structure's stability wasn't tested in HSE06.", "The remaining notes are on the crystal's structure and ground state.", "Without a U, r²SCAN can turn an insulating oxide or halide with moments into a metal.", "r²SCAN can give a metal moments that are too large, or that the real one lacks, and can choose the wrong order."], "caution": "Some of these results are doubtful; see the notes after them.", "structure": {"cell": {"a": 7.669, "b": 7.733, "c": 7.383, "beta": 116.87}, "sites": [["Ag", "4a", 0, 0, 0], ["Rh", "4b", 0, 0.5, 0], ["F", "4e", 0, 0.4062, 0.25], ["F", "8f", 0.061, 0.2696, 0.9554], ["F", "8f", 0.2237, 0.049, 0.3565]], "relaxed_in": "r²SCAN", "starting_structure": "a guess, made by putting other elements into another crystal's structure, and relaxing or resizing it with learned potentials"}, "values": {"electronic_permittivity": 8.96, "refractive_index": 2.99, "principal_refractive_indices": [1.797, 2.137, 4.367], "birefringence": 2.57, "reflectance_below_the_gap": 0.249, "electronic_polarisability_Å3_per_formula_unit": 16.9, "electronic_permittivity_tensor": [[4.54, 0, 0.19], [0, 19.1, 0], [0.19, 0, 3.26]], "born_charges_e": [{"site": "Ag", "mean": 0.79, "tensor": [[1.37, -0.16, 0.19], [0.66, -0.44, 1.14], [0.08, 0, 1.44]]}, {"site": "Rh", "mean": 4.93, "tensor": [[4.33, -0.01, 0.4], [1.77, 6.92, 2.62], [0.35, -0.28, 3.53]]}, {"site": "F1", "mean": -1.05, "tensor": [[-0.76, 0, 0.92], [0, -0.29, 0], [0.91, 0, -2.11]]}, {"site": "F2", "mean": -1.1, "tensor": [[-0.63, 0.36, 0.02], [-0.86, -2.21, -1.72], [0, -0.11, -0.46]]}, {"site": "F3", "mean": -1.23, "tensor": [[-1.84, 0.01, -0.77], [0.22, -0.88, 0.19], [-0.67, 0.13, -0.97]]}]}, "ground_state": {"method": "r²SCAN", "program": "dft", "energy_above_hull_meV_per_atom": 7, "magnetic_order": "ferromagnetic", "kind_of_order_is_decided_in_this_method": false}, "notes_on_the_results": {"notes": ["Those differ slightly, which adds to the error of any difference between the runs, and can by itself fail a check.", "For one entry of the Born tensor of the site Rh, PBEsol+U, on its own structure, gives 3.48 e and HSE06 gives 6.92 e. So large a difference is rare in our runs, and either calculation's Born charges may be far off, as may any figure that rests on them.", "The field's first k-mesh was too coarse, so HSE06's response is from a finer one.", "The crystal has no gap in r²SCAN, and a separate run found one of 0.42 eV in HSE06.", "Where the gap without exact exchange is narrow or closed, as it is here, HSE06's electronic permittivity can be far off.", "The remaining notes are on the crystal's structure and ground state.", "The magnetic order is undecided, since the lowest states are too close to rank with confidence.", "The ground state leaves out spin–orbit coupling, which is strong on Rh, and can change or remove the moments, and with them the order and any gap."]}, "run_times": {"this_property": ["HSE06 single point (14 atoms, 45 k-points, spin-polarised): 72 s on 16 vCPUs (Intel Xeon).", "HSE06 DFPT permittivity and Born charges with their ground state (14 atoms, 45 k-points, spin-polarised): 50 min on 32 vCPUs (Intel Xeon).", "PBEsol+U single point, 9 runs (14 atoms, spin-polarised): from 9 s (32 k-points, light settings) to 51 s (45 k-points) on 4 vCPUs (Intel Xeon), summing to 3.0 min.", "PBEsol+U single point (14 atoms, 243 k-points, spin-polarised): 17 s on 16 vCPUs (Intel Xeon).", "PBEsol+U search for the lowest filling of the orbitals, 2 runs (14 atoms, 18 k-points, spin-polarised, light settings): 11 s to 2.0 min each on 4 vCPUs (Intel Xeon).", "PBEsol+U single point (14 atoms, 32 k-points, spin-polarised, light settings): 16 s on 4 vCPUs (Intel Xeon).", "PBEsol+U single point with band energies, 3 runs (14 atoms, 243 k-points, spin-polarised): from 17 s (bands at 46 k-points) to 25 s (bands at 194 k-points) on 16 vCPUs (Intel Xeon), summing to 62 s.", "HSE06 DFPT permittivity and Born charges with their ground state (14 atoms, 192 k-points, further k-points of its own for the field's response, spin-polarised): 47 min on 32 vCPUs (AMD EPYC).", "Together these used 53 vCPU-hours."]}}